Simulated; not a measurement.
{"formula": "Cs2NpI5Br", "space_group": "I4mm", "property": "effective masses", "method": {"name": "r²SCAN+rVV10 without spin–orbit coupling or phonons, as the bare bands' conductivity masses, averaged over each edge's carriers at 300 K", "program": "The DFT code and BoltzTraP2 26.3.1"}, "notes": ["A carrier's mass is the harmonic mean over directions.", "The distance to the next band is the least at one k-point, among the states within 0.1 eV of the edge.", "The masses are averaged over magnetic domains.", "The moments are held in their order, which a real crystal may have lost at 300 K. Another order, even of nearly the same energy, can halve or double a heavy mass.", "In reality an actinide's 5f bands are much changed by spin–orbit coupling and by correlation, which are left out, so the figures for any edge that is made of them are only a rough guide.", "The remaining notes are on the crystal's structure and ground state.", "A partly filled 5f shell has several states in r²SCAN, and a calculation can end in one that is up to 0.1 eV per atom above the lowest, with another gap and another ranking of the magnetic orders.", "The ground state's moments on neptunium are the spins alone, without the orbital moments that spin–orbit coupling brings. The real moments on neptunium, and their order, may be quite different, or they may vanish.", "r²SCAN puts the filled 5f levels of neptunium too high and the empty ones too low, so the real gap may be much wider than r²SCAN's, as it was by 1.5 to 2 eV in our tests of three dioxides.", "With spin–orbit coupling a gap in r²SCAN+rVV10 is usually too narrow, so it needn't be nearer the real one than the gap without.", "r²SCAN+rVV10 can choose the wrong magnetic order, or give one to a crystal that really has none."], "caution": "Some of these results are doubtful; see the notes after them.", "structure": {"cell": {"a": 8.333, "c": 11.486}, "sites": [["Cs", "4b", 0, 0.5, 0], ["Np", "2a", 0, 0, 0.2456], ["I", "2a", 0, 0, 0.5047], ["I", "8c", 0.2537, 0.2537, 0.251], ["Br", "2a", 0, 0, 0.0068]], "relaxed_in": "r²SCAN+rVV10", "starting_structure": "a calculated one from the Alexandria database"}, "values": {"electron_mass_mₑ": 7.9, "electron_masses_by_direction_mₑ": {"in the ab plane": 10, "along c": 5.5}, "electron_density_of_states_mass_mₑ": 9.4, "effective_density_of_conduction_states_at_300_K_per_cm3": 7.2e+20, "distance_to_the_next_conduction_band_of_its_spin_eV": 0.0, "hole_mass_mₑ": 5.0, "hole_masses_by_direction_mₑ": {"in the ab plane": 4.5, "along c": 6.2}, "hole_density_of_states_mass_mₑ": 7.2, "effective_density_of_valence_states_at_300_K_per_cm3": 4.9e+20, "distance_to_the_next_valence_band_of_its_spin_eV": 0.0}, "ground_state": {"method": "r²SCAN+rVV10", "program": "dft", "energy_above_hull_meV_per_atom": 4, "magnetic_order": "antiferromagnetic"}, "notes_on_the_results": {"notes": ["The magnetic cell is twice as large as the crystal's primitive cell. That folds the bands, so the next band can be the same one, brought from another wavevector."], "on_the_method": {"known_error": "We have no test on magnets or on bands as narrow as its electrons' and holes', whose masses depend strongly on the functional, and whose real carriers often hop as small polarons."}}, "run_times": {"this_property": ["r²SCAN+rVV10 single point with band energies, 7 runs (18 atoms, 72 k-points, spin-polarised): from 79 s (bands at 18 k-points) to 26 min (bands at 320 k-points) on 16 vCPUs, summing to 87 min.", "BoltzTraP2, band interpolation and Boltzmann transport (18 atoms, 24 bands, 359 irreducible k-points): 4 s on 4 vCPUs (AMD EPYC).", "Together these used 23 vCPU-hours."]}}